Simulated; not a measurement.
{"formula": "Ag3TaTe2Se2", "space_group": "Cmm2", "property": "Raman spectrum", "method": {"name": "harmonic modes at Γ, from force constants by displacements in r²SCAN+rVV10, and Born charges and Raman tensors by perturbation theory in r²SCAN, with Placzek's formula for a powder's areas at 532 nm and 300 K, off resonance", "program": "The DFT code, with our own scripts for the modes, their symmetries and their areas", "known_error": "In our tests on 40 insulators, half of 110 measured Raman lines were met within 1.4%, and nine in ten within 7%; the line of largest area was the one that is measured strongest in 8 of 10 crystals (whose spectra we took from memory), and no efficiency was set against a measured one."}, "notes": ["Strongest means of largest area. Widths aren't calculated, and a narrow line may stand taller.", "Only a few kinds of bond are examined in naming a mode's motion, so it may also stretch others.", "Polar modes are given at their transverse frequencies, with only the Raman area that is scattered within about 15 cm⁻¹ of those. Their longitudinal and oblique waves scatter at other frequencies, and are left out of the lines, the total and the shares.", "Stability away from Γ wasn't calculated.", "The values leave out spin–orbit coupling.", "The remaining notes are on the crystal's structure and ground state.", "r²SCAN+rVV10 puts Cu's and Ag's filled d levels too high, so such a compound's gap is typically 0.6 to 1.1 eV too narrow, and can close."], "caution": "Some of these results are doubtful; see the notes after them.", "structure": {"cell": {"a": 8.58, "b": 9.116, "c": 6.233}, "sites": [["Ag", "2a", 0, 0, 0], ["Ag", "4c", 0.25, 0.25, 0.4907], ["Ta", "2a", 0, 0, 0.4968], ["Te", "4d", 0.26, 0, 0.2484], ["Se", "4e", 0, 0.2191, 0.7258]], "relaxed_in": "r²SCAN+rVV10", "starting_structure": "a calculated one, made by putting other elements into a structure from the Materials Project or the Crystallography Open Database and relaxing it with the learned potential PET-OMat"}, "values": {"lines_allowed_by_symmetry": 21, "strongest_line_cm-1": 182, "strongest_line_percent_of_area": 21, "strongest_line_efficiency_1e-9_per_cm_per_sr": 1000, "total_efficiency_1e-9_per_cm_per_sr": 4900, "lines": [{"frequency_cm-1": 32, "symmetry": "B1", "area_percent_of_strongest": null, "kinetic_energy_and_motion": "Ag 57%, Te 35%"}, {"frequency_cm-1": 34, "symmetry": "A2", "area_percent_of_strongest": null, "kinetic_energy_and_motion": "Ag 64%, Te 23%"}, {"frequency_cm-1": 35, "symmetry": "B2", "area_percent_of_strongest": null, "kinetic_energy_and_motion": "Ag 71%, Se 18%"}, {"frequency_cm-1": 84, "symmetry": "B1", "area_percent_of_strongest": 5, "kinetic_energy_and_motion": "Ag 51%, Te 34%"}, {"frequency_cm-1": 89, "symmetry": "B2", "area_percent_of_strongest": 24, "kinetic_energy_and_motion": "Ta 35%, Se 30%, Ag 29%"}, {"frequency_cm-1": 89, "symmetry": "A1", "area_percent_of_strongest": 41, "kinetic_energy_and_motion": "Ag 42%, Te 32%"}, {"frequency_cm-1": 101, "symmetry": "B2", "area_percent_of_strongest": 12, "kinetic_energy_and_motion": "Ag 91%"}, {"frequency_cm-1": 105, "symmetry": "A1", "area_percent_of_strongest": 19, "kinetic_energy_and_motion": "Ag 76%, Ta 22%"}, {"frequency_cm-1": 109, "symmetry": "B1", "area_percent_of_strongest": 21, "kinetic_energy_and_motion": "Ag 68%, Ta 27%"}, {"frequency_cm-1": 141, "symmetry": "A2", "area_percent_of_strongest": 50, "kinetic_energy_and_motion": "Te 77%, Ag 20%"}, {"frequency_cm-1": 143, "symmetry": "A1", "area_percent_of_strongest": 64, "kinetic_energy_and_motion": "Te 71%, Ag 17%"}, {"frequency_cm-1": 151, "symmetry": "B2", "area_percent_of_strongest": "<1", "kinetic_energy_and_motion": "Te 52%, Ag 42%"}, {"frequency_cm-1": 152, "symmetry": "B1", "area_percent_of_strongest": "<1", "kinetic_energy_and_motion": "Te 51%, Ag 47%"}, {"frequency_cm-1": 166, "symmetry": "A2", "area_percent_of_strongest": 32, "kinetic_energy_and_motion": "Se 84%, Ag 16%; stretches Ag–Se"}, {"frequency_cm-1": 168, "symmetry": "B2", "area_percent_of_strongest": "<1", "kinetic_energy_and_motion": "Se 68%, Ag 28%; stretches Ag–Se"}, {"frequency_cm-1": 174, "symmetry": "B1", "area_percent_of_strongest": "<1", "kinetic_energy_and_motion": "Se 61%, Ag 32%; stretches Ag–Se"}, {"frequency_cm-1": 177, "symmetry": "A1", "area_percent_of_strongest": 68, "kinetic_energy_and_motion": "Se 52%, Te 24%, Ag 22%; stretches Ag–Se"}, {"frequency_cm-1": 182, "symmetry": "A1", "area_percent_of_strongest": 100, "kinetic_energy_and_motion": "Te 44%, Se 36%"}, {"frequency_cm-1": 199, "symmetry": "B1", "area_percent_of_strongest": "<1", "kinetic_energy_and_motion": "Ta 46%, Te 41%"}, {"frequency_cm-1": 247, "symmetry": "A1", "area_percent_of_strongest": 35, "kinetic_energy_and_motion": "Se 70%, Ta 27%; stretches Ta–Se"}, {"frequency_cm-1": 253, "symmetry": "B2", "area_percent_of_strongest": 2, "kinetic_energy_and_motion": "Se 59%, Ta 37%; stretches Ta–Se"}], "optical_modes_by_where_symmetry_allows_them": {"Raman": "3A2", "Raman and infrared": "6A1 + 6B1 + 6B2"}, "mean_electronic_permittivity": 5.98}, "ground_state": {"method": "r²SCAN+rVV10", "program": "dft", "energy_above_hull_meV_per_atom": 73, "magnetic_order": "none"}, "notes_on_the_results": {"notes": ["Its lines under 50 cm⁻¹ aren't counted among the strongest, in the shares or in the efficiencies. They lie close to the laser's own line, and their areas go nearly as the inverse square of an unsure frequency. As calculated, and in percent of the strongest line above 50 cm⁻¹, those areas are under 1 at 32, 10 at 34 and under 1 at 35 cm⁻¹.", "The line at 177 cm⁻¹ is 68% as strong as the strongest, so the calculation's error could make them change places.", "In the vibration at 182 cm⁻¹, with the largest move of an atom taken as 0.1 Å, the first-order changes of length include +0.02 Å for Ta–Se (2.45 Å long), −0.05 to +0.10 Å for Ag–Se (2.61 to 2.63 Å long), +0.02 to +0.05 Å for Ag–Te (2.71 to 2.74 Å long, and changing most at 2.74) and +0.12 Å for Ta–Te (2.72 Å long).", "For the three strongest lines above 50 cm⁻¹, the sites with at least 15% of the kinetic energy are: Te (44%) and Se (36%) in the A1 line at 182 cm⁻¹; Se (52%), Te (24%) and Ag1 (21%) in the A1 line at 177 cm⁻¹; Te (71%) in the A1 line at 143 cm⁻¹. An element's sites are numbered in the structure's order.", "With a least direct gap of only 1.96 eV in r²SCAN+rVV10, the Raman strengths are rough, and in our test a gap of 1.2 eV gave ZnO the wrong strongest line. They grow fast as a gap narrows, so any error in the gap shows in them, and a laser of 2.33 eV that is near the real gap, or above it, gives other strengths, by resonance."]}, "run_times": {"this_property": ["r²SCAN+rVV10 finite-difference Γ-point phonons with their ground state (8 atoms, 72 k-points): 63 s on 16 vCPUs (AMD EPYC).", "r²SCAN DFPT permittivity and Born charges with their ground state (8 atoms, 72 k-points, further k-points of its own for the field's response): 28 s on 16 vCPUs (AMD EPYC).", "r²SCAN DFPT Raman tensors and χ⁽²⁾ with their ground state (8 atoms, 4×4×4 k-mesh, 6×6×6 k-mesh for the density and further k-points of its own for the field's response): 3.9 min on 16 vCPUs (Intel Xeon).", "Together these used 87 vCPU-minutes."]}}